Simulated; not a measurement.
{"formula": "Ba3AuN", "space_group": "P2_1/m", "property": "Bader charges", "method": {"name": "r²SCAN+rVV10, with Bader's analysis of the density", "program": "our DFT code", "known_error": "In our tests on over 100 crystals, our DFT code's and VASP's mean charges of an element differed by 0.01 e in the median, and by about 0.3 e at most, in perchlorates, where our DFT code's match a calculation with all the electrons."}, "notes": ["Sites are numbered by element in the order of the structure's list, and are given only where an element's atoms differ by 0.05 e or more.", "A Bader charge is not an oxidation state: in a salt it's usually smaller, and in an alloy it also counts how the atoms share the space.", "Our own script averages the atoms' charges, and gives any maximum of the density on a bond between two like atoms of a non-metal or metalloid to those atoms.", "Electrons between the atoms, as in an electride, count as an atom's unless the density has a maximum there.", "The values leave out spin–orbit coupling."], "caution": "The crystal's structure or ground state is in some doubt; see the notes after the results.", "structure": {"cell": {"a": 7.382, "b": 5.713, "c": 8.964, "beta": 106.31}, "sites": [["Ba", "2e", -0.0195, 0.25, 0.1196], ["Ba", "2e", 0.3436, 0.25, 0.825], ["Ba", "2e", 0.7542, 0.25, 0.6045], ["Au", "2e", 0.4573, 0.25, 0.2362], ["N", "2e", 0.0207, 0.25, 0.8439]], "relaxed_in": "r²SCAN+rVV10", "starting_structure": "a calculated one from the Alexandria database"}, "values": {"mean_charges_e": {"Ba": 1.11, "Au": -1.52, "N": -1.81}, "charges_of_unlike_sites_e": {"Ba1": 1.24, "Ba2": 1.08, "Ba3": 1.02}, "mean_basin_volumes_Å3": {"Ba": 36.0, "Au": 51.6, "N": 22.0}}, "ground_state": {"method": "r²SCAN+rVV10", "program": "our DFT code", "energy_above_hull_meV_per_atom": 88, "magnetic_order": "none"}, "notes_on_the_results": {"notes": ["The remaining notes are on the crystal's structure and ground state.", "The crystal's relaxation moved far from the starting structure."]}, "run_times": {"this_property": ["Our DFT code, r²SCAN+rVV10 single point with Bader charges (10 atoms, 252 k-points): 29 s on 16 vCPUs (Intel Xeon)."]}}